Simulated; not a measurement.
{"formula": "MnTaVO6", "space_group": "P-31c", "property": "electric field gradients and quadrupole couplings", "method": {"name": "r²SCAN+U (U = 1.7 eV on Mn and 1 eV on V)", "program": "dft", "known_error": "In our tests on 74 crystals, none a known magnet or with a U, 83 quadrupole couplings lay typically 10% from the measured ones, but small ones can be far off, and in four salts with nearly degenerate d orbitals Fe's Mössbauer splittings were mostly 1.6 to 3 times too large."}, "notes": ["The gradients are for atoms at rest. Vzz is the tensor's principal value of largest size. A coupling is the size of eQVzz/h, for the isotope's tabulated quadrupole moment Q (Stone, IAEA, INDC(NDS)-0833, 2021).", "Spin–orbit coupling is left out, which can move the gradients at and beside Ta. In our tests it moved some heavy elements' by next to nothing, and Bi's in Bi₂Se₃ by over half.", "The gradients are those of the magnetic state, whose order, uneven filling of the orbitals or slight distortion can give a site a gradient or an asymmetry that the structure's symmetry forbids. Where it makes a site's atoms differ, the largest is given. An NQR line leaves out the hyperfine field of that order, which would split it.", "The remaining notes are on the crystal's structure and ground state.", "In our tests on oxides of divalent Mn or Ni, the gap in r²SCAN with a U was mostly too narrow, by up to 1.8 eV.", "r²SCAN+U can choose the wrong magnetic order, or give one to a crystal that really has none."], "caution": "The crystal's structure or ground state is in some doubt; see the notes after the results.", "values": {"sites": {"Mn": {"Vzz_1e21_V_per_m2": 0.156, "asymmetry": 0.0, "isotope": "55Mn", "quadrupole_coupling_size_MHz": 1.25, "highest_NQR_line_MHz": 0.374}, "Ta": {"Vzz_1e21_V_per_m2": 13.7, "asymmetry": 0.0, "isotope": "181Ta", "quadrupole_coupling_size_MHz": 1049, "highest_NQR_line_MHz": 225}, "V": {"Vzz_1e21_V_per_m2": 0.64, "asymmetry": 0.0, "Vzz_axis": "along c", "isotope": "51V", "quadrupole_coupling_size_MHz": 0.805, "highest_NQR_line_MHz": 0.172}, "O": {"Vzz_1e21_V_per_m2": 3.32, "asymmetry": 0.45, "isotope": "17O", "quadrupole_coupling_size_MHz": 2.05, "highest_NQR_line_MHz": 0.594}}}, "structure": {"cell": {"a": 5.039, "c": 9.114}, "sites": [["Mn", "2b", 0, 0, 0], ["Ta", "2c", "1/3", "2/3", 0.25], ["V", "2d", "2/3", "1/3", 0.25], ["O", "12i", 0.0147, 0.3644, 0.6356]], "relaxed_in": "r²SCAN+U (U = 1.7 eV on Mn and 1 eV on V)", "starting_structure": "a calculated one from the Alexandria database"}, "ground_state": {"method": "r²SCAN+U", "program": "dft", "energy_above_hull_meV_per_atom": 89, "magnetic_order": "antiferromagnetic"}, "notes_on_the_results": {"notes": ["By Löwdin's projections, V's d orbitals hold 3.12 electrons, and dxy + dx²−y² − (dxz + dyz)/2 − dz² is +0.05, with z along the axis of Vzz. These counts move charge from anions to cations, so they compare only between sites with like neighbours, and to about 0.03 electron. A positive imbalance makes Vzz more positive, but uneven p orbitals, which aren't counted, often outweigh it.", "The remaining notes are on the crystal's structure and ground state.", "In rougher runs, whose k-points may differ, another magnetic order lies only 1.7 meV per Mn above the one that is given, and has a gap in r²SCAN+U that is about 0.3 eV narrower."]}, "run_times": {"this_property": ["r²SCAN+U single point with electric field gradients (18 atoms, 256 k-points, spin-polarised): 19 s on 16 vCPUs (AMD EPYC).", "r²SCAN+U single point (18 atoms, 256 k-points, spin-polarised): 21 s on 16 vCPUs (AMD EPYC).", "Together these used 11 vCPU-minutes."]}}